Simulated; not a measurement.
{"formula": "Ba3AlF9", "space_group": "Pnma", "property": "dielectric response", "method": {"name": "r²SCAN perturbation theory, at 0 K", "program": "dft", "known_error": "In our tests against measurements, in r²SCAN, electronic permittivities of main-group and closed-shell compounds were typically 4% too high (65 crystals)."}, "notes": ["The indices and the reflectance, at normal incidence, hold well below the gap and above the vibrations, and the polarisability is by Clausius and Mossotti's relation. A single permittivity is a mean over directions, and the single index and the reflectance follow from the mean electronic permittivity. The principal indices are listed lowest first, and the birefringence is their spread.", "Tensors have x along a and y in the plane of a and b, and a Born tensor is that of the atom at its site's listed position, with a row for each direction of the field. An element's sites are numbered in the structure's order.", "The listed frequencies are harmonic, at Γ and transverse, with each degenerate set given once. Stability away from Γ wasn't calculated.", "The remaining notes are on the crystal's structure and ground state.", "The gap of a halide in r²SCAN is typically 25 to 35% too narrow, by our tests."], "caution": "Some of these results are doubtful; see the notes after them.", "values": {"static_permittivity": null, "electronic_permittivity": 2.28, "ionic_permittivity": null, "refractive_index": 1.51, "principal_refractive_indices": [1.503, 1.514, 1.518], "birefringence": 0.015, "reflectance_below_the_gap": 0.041, "electronic_polarisability_Å3_per_formula_unit": 14.8, "static_permittivity_tensor": null, "electronic_permittivity_tensor": [[2.29, 0, 0], [0, 2.26, 0], [0, 0, 2.3]], "born_charges_e": [{"site": "Ba1", "mean": 2.59, "tensor": [[2.66, 0, 0.04], [0, 2.46, 0], [0.06, 0, 2.65]]}, {"site": "Ba2", "mean": 2.63, "tensor": [[2.84, 0, 0.04], [0, 2.52, 0], [0.06, 0, 2.52]]}, {"site": "Ba3", "mean": 2.64, "tensor": [[2.58, 0, 0.01], [0, 2.56, 0], [-0.04, 0, 2.79]]}, {"site": "Al", "mean": 2.87, "tensor": [[2.82, 0, -0.03], [0, 2.83, 0], [0.04, 0, 2.95]]}, {"site": "F1", "mean": -1.12, "tensor": [[-1.12, 0, 0.04], [0, -1.05, 0], [0.05, 0, -1.2]]}, {"site": "F2", "mean": -1.14, "tensor": [[-1.37, 0, -0.21], [0, -1.16, 0], [-0.23, 0, -0.91]]}, {"site": "F3", "mean": -1.27, "tensor": [[-1.19, 0, -0.1], [0, -1.16, 0], [-0.1, 0, -1.47]]}, {"site": "F4", "mean": -1.18, "tensor": [[-1.21, 0.03, -0.07], [0.02, -1.17, 0.03], [-0.04, 0.04, -1.16]]}, {"site": "F5", "mean": -1.13, "tensor": [[-1.05, 0.28, -0.12], [0.31, -1.14, 0.18], [-0.12, 0.18, -1.19]]}, {"site": "F6", "mean": -1.29, "tensor": [[-1.36, -0.04, -0.05], [-0.05, -1.19, 0.03], [-0.03, 0.04, -1.32]]}], "infrared_active_frequencies_cm-1": [23, 44, 58, 73, 77, 77, 90, 94, 95, 99, 99, 102, 110, 116, 133, 136, 139, 146, 149, 152, 158, 163, 165, 172, 183, 185, 205, 212, 219, 225, 232, 235, 238, 263, 279, 283, 300, 316, 317, 322, 329, 330, 351, 352, 378, 389, 391, 394, 399, 402, 405, 417, 537, 538, 580, 592, 601, 617, 630], "permittivity_that_each_adds": null, "other_optical_frequencies_cm-1": [16, 35, 43, 45, 53, 62, 63, 65, 68, 71, 74, 75, 76, 85, 86, 88, 92, 94, 95, 97, 97, 101, 110, 111, 112, 117, 117, 119, 121, 124, 124, 134, 136, 143, 143, 151, 154, 159, 160, 160, 168, 178, 183, 183, 184, 185, 205, 208, 208, 210, 216, 224, 230, 233, 234, 235, 236, 237, 237, 242, 265, 270, 287, 296, 315, 316, 324, 326, 328, 329, 338, 338, 341, 376, 383, 383, 384, 386, 388, 390, 393, 395, 399, 418, 418, 536, 540, 574, 593, 595, 596, 605, 625, 660], "highest_polar_longitudinal_frequency_cm-1": 658}, "structure": {"cell": {"a": 10.072, "b": 5.543, "c": 14.835}, "sites": [["Ba", "4c", 0.053, 0.25, 0.1015], ["Ba", "4c", 0.1699, 0.25, 0.5429], ["Ba", "4c", 0.2653, 0.25, 0.8202], ["Al", "4c", 0.4788, 0.25, 0.1682], ["F", "4c", 0.1381, 0.25, 0.275], ["F", "4c", 0.3281, 0.25, 0.1011], ["F", "4c", 0.3601, 0.25, 0.6523], ["F", "8d", 0.0458, 0.0179, 0.4071], ["F", "8d", 0.0812, 0.5192, 0.7413], ["F", "8d", 0.1491, 0.0032, 0.9567]], "relaxed_in": "r²SCAN", "starting_structure": "a measured one from the Crystallography Open Database"}, "ground_state": {"method": "r²SCAN", "program": "dft", "energy_above_hull_meV_per_atom": 8, "magnetic_order": "none"}, "notes_on_the_results": {"notes": ["The static permittivity is too unsure to count as a result. A polar vibration, at 23 cm⁻¹, is too near zero to tell whether the crystal would distort, since for such a vibration a real frequency under 27 cm⁻¹ can't be told from an imaginary one. As calculated, the static permittivity would be 7.90 along a, 54.7 along b and 9.40 along c, with a mean of 24.0. The polar vibrations' mean frequency, weighted by what each adds and taken over inverse squares, is only roughly 27 cm⁻¹.", "The lowest optical vibration's kinetic energy is 67% Ba and 33% F, and the highest one's 57% Al and 43% F.", "The structure's symmetry forbids piezoelectricity."]}, "run_times": {"this_property": ["r²SCAN DFPT Γ-point phonons, permittivity and Born charges with their ground state (52 atoms, 12 k-points, further k-points of its own for the field's response): 3.6 min on 16 vCPUs (AMD EPYC)."]}}